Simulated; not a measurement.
{"formula": "NH4ReO4", "space_group": "I4_1/a", "property": "band gap", "method": {"name": "HSE06, without phonons or spin–orbit coupling, but for the values that name the coupling", "program": "dft", "known_error": "In our tests on crystals of molecules or rare-gas atoms, HSE06's gap was 2 to 4.6 eV narrower than our G₀W₀'s and 3.8 narrower than one measured band gap, though 0.3 above one edge of absorption."}, "notes": ["The change that spin–orbit coupling makes to the gap is from HSE06 made self-consistent with it."], "values": {"band_gap_eV": 5.73, "gap_type": "direct", "valence_top_at": "Γ", "conduction_bottom_at": "Γ", "least_direct_gap_eV": 5.73, "band_gap_with_spin_orbit_eV": 5.69, "least_direct_gap_with_spin_orbit_eV": 5.69}, "structure": {"origin_choice": 2, "cell": {"a": 5.965, "c": 12.152}, "sites": [["N", "4a", 0, 0.25, 0.125], ["H", "16f", 0.0478, 0.1192, 0.1747], ["Re", "4b", 0, 0.25, 0.625], ["O", "16f", 0.1293, 0.4501, 0.7062]], "relaxed_in": "r²SCAN+rVV10", "starting_structure": "a measured one, of the deuterated compound, from the Crystallography Open Database"}, "ground_state": {"method": "r²SCAN+rVV10", "program": "dft", "energy_above_hull_meV_per_atom": 0, "band_gap_eV": 4.63, "band_gap_with_spin_orbit_eV": 4.59, "magnetic_order": "none"}, "run_times": {"this_property": ["HSE06 single point with band energies (20 atoms, 32 k-points, bands at 3 k-points): 7 s on 16 vCPUs (AMD EPYC).", "HSE06 single point (20 atoms, 16 k-points): 11 s on 16 vCPUs (Intel Xeon).", "HSE06+SOC single point (20 atoms, 16 k-points): 41 s on 16 vCPUs (Intel Xeon).", "Together these used 16 vCPU-minutes."]}}